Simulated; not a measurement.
{"material": "MoSeTe on Mo₀.₅W₀.₅S₂", "family": "stacked monolayers of transition-metal dichalcogenides", "design": {"first": "Mo0.5W0.5S2", "second": "MoSeTe"}, "what": "The band offsets of one monolayer on another. The barrier for an electron is the second sheet's conduction edge less the first's, and for a hole the first's valence edge less the second's. Where a sheet's two faces are of different elements, the one named last faces the other sheet. A polar sheet's free structure may be given either way up. No sheet's stability was tested. Structures are Cartesian, in Å.", "method": "Each free sheet is relaxed in r²SCAN+rVV10 within its structure type, after a rough relaxation in PBEsol. Its band edges against the vacuum are HSE06's, with r²SCAN's shift by spin–orbit coupling. A slightly strained common cell, relaxed in r²SCAN+rVV10, adds the dipole that joining makes. It stands for a twisted or incommensurate stack, on which the spacing and binding depend. The sheets' mixing of states and screening of each other are left out, as are excitons, and an alloy is one ordered cell. All is in VASP, without spin polarisation.", "check_against_measurements": {"summary": "Five measured barriers for electrons, all between dichalcogenides of Mo, W or Pt, were missed by 0.07 eV on average, and the difference between two that share a sheet by 0.13 eV, against 0.29 for predicting no change. Three are differences of excitons' energies that neglect their binding, so are probably too small (Baranowski 2017, Catanzaro 2023, Zhao 2024), one is converted from a valence offset (Li 2021, with Goryca 2019's gaps), and the only one from tunnelling spectra was missed by 0.26 eV (Zhang 2025). No polar sheet, no sheet of Zr, Hf or Pd, and no gap or binding energy was checked.", "properties": {"barrier for electrons": {"bar": "missed, with only five measured junctions and four independent changes, where it asks for six of each (their error in a change was 0.13 eV, against 0.29 for predicting none)", "least_change_taken_as_resolved": "0.3 eV"}}, "failed": {"barrier for holes": "an error in a change of 1.12 eV, against a bar of 0.35 and 1.07 for predicting no change, mostly through three doubtful measurements among nine"}}, "first": {"name": "Mo0.5W0.5S2", "formula": "MoWS4", "structure_type": "trigonal prisms, with the metals ordered in a 2×2 cell", "edges_against_the_facing_vacuum_eV": {"r2SCAN": {"valence": -6.015, "conduction": -4.175}, "HSE06": {"valence": -6.237, "conduction": -4.026}, "HSE06_with_spin_orbit_shift": {"valence": -6.098, "conduction": -4.047}}, "edges_in_this_cell's_zone": ["K", "K"], "gap_eV": 2.051, "least_direct_gap_eV": 2.051, "vacuum_rise_from_far_to_facing_side_eV": 0.0, "before_relaxing": {"symbols": ["S", "Mo", "S", "S", "Mo", "S", "S", "W", "S", "S", "W", "S"], "cell": [[6.3142, 0.0, 0.0], [-3.1571, 5.468258, 0.0], [0.0, 0.0, 17.153204]], "positions": [[-0.0, 1.822753, 7.0], [0.0, 0.0, 8.576602], [-0.0, 1.822753, 10.153204], [-1.57855, 4.556881, 7.0], [-1.57855, 2.734129, 8.576602], [-1.57855, 4.556881, 10.153204], [3.1571, 1.822753, 7.0], [3.1571, 0.0, 8.576602], [3.1571, 1.822753, 10.153204], [1.57855, 4.556881, 7.0], [1.57855, 2.734129, 8.576602], [1.57855, 4.556881, 10.153204]]}, "relaxed": {"symbols": ["S", "Mo", "S", "S", "Mo", "S", "S", "W", "S", "S", "W", "S"], "cell": [[6.349885, 0.000298, 0.0], [-3.174685, 5.498715, 0.0], [0.0, 0.0, 17.119215]], "positions": [[0.002468, 1.83433, 7.0], [0.004849, 0.0028, 8.559608], [0.002468, 1.83433, 10.119215], [-1.584874, 4.583688, 7.0], [-1.582493, 2.752157, 8.559608], [-1.584874, 4.583688, 10.119215], [3.172849, 1.831845, 7.001734], [-0.004997, 5.49583, 8.559608], [3.172849, 1.831845, 10.117481], [1.585507, 4.581203, 7.001734], [1.582345, 2.746472, 8.559608], [1.585507, 4.581203, 10.117481]]}}, "second": {"name": "MoSeTe", "formula": "MoTeSe", "structure_type": "trigonal prisms, like MoS₂", "edges_against_the_facing_vacuum_eV": {"r2SCAN": {"valence": -4.926, "conduction": -3.547}, "HSE06": {"valence": -5.104, "conduction": -3.388}, "HSE06_with_spin_orbit_shift": {"valence": -4.988, "conduction": -3.395}}, "edges_in_this_cell's_zone": ["K", "K"], "gap_eV": 1.592, "least_direct_gap_eV": 1.592, "vacuum_rise_from_far_to_facing_side_eV": -0.82, "before_relaxing": {"symbols": ["Se", "Mo", "Te"], "cell": [[3.3536, 0.0, 0.0], [-1.6768, 2.904303, 0.0], [0.0, 0.0, 17.613473]], "positions": [[-0.0, 1.936202, 7.0], [0.0, 0.0, 8.674731], [-0.0, 1.936202, 10.613473]]}, "relaxed": {"symbols": ["Se", "Mo", "Te"], "cell": [[3.423682, 0.0, 0.0], [-1.711841, 2.964995, 0.0], [0.0, 0.0, 17.458476]], "positions": [[-0.0, 1.976664, 7.0], [-0.0, 0.0, 8.606471], [-0.0, 1.976664, 10.458476]]}}, "alignment": "type II, with electrons in Mo₀.₅W₀.₅S₂ and holes in MoSeTe, 1.04 eV apart", "barriers_from_first_into_second_eV": {"electron": 0.555, "hole": -1.014}, "stack": {"principal_strains": [[-0.0139, -0.0139], [0.0145, 0.0145]], "spacing_A": 3.666, "rigid_binding_meV_per_A2": 17.64, "rise_of_second_sheet_by_the_dipole_eV": -0.097, "before_relaxing": {"symbols": ["S", "Mo", "S", "S", "Mo", "S", "S", "W", "S", "S", "W", "S", "S", "Mo", "S", "S", "Mo", "S", "S", "W", "S", "S", "W", "S", "S", "Mo", "S", "S", "Mo", "S", "S", "W", "S", "S", "W", "S", "S", "Mo", "S", "S", "Mo", "S", "S", "W", "S", "S", "W", "S", "Se", "Mo", "Te", "Se", "Mo", "Te", "Se", "Mo", "Te", "Se", "Mo", "Te", "Se", "Mo", "Te", "Se", "Mo", "Te", "Se", "Mo", "Te", "Se", "Mo", "Te", "Se", "Mo", "Te", "Se", "Mo", "Te", "Se", "Mo", "Te", "Se", "Mo", "Te", "Se", "Mo", "Te"], "cell": [[12.522754, 0.0, 0.0], [6.261377, 10.845626, 0.0], [0.0, 0.0, 24.069691]], "positions": [[4.696033, 4.516298, 7.0], [3.130689, 5.417292, 8.559608], [4.696033, 4.516298, 10.119215], [7.826721, 4.516298, 7.0], [6.261377, 5.417291, 8.559608], [7.826721, 4.516298, 10.119215], [3.130688, 1.810086, 7.001734], [7.826721, 2.71739, 8.559608], [3.130688, 1.810086, 10.117481], [6.261377, 1.810085, 7.001734], [4.696032, 2.71739, 8.559608], [6.261377, 1.810085, 10.117481], [10.95741, 4.516298, 7.0], [9.392066, 5.417292, 8.559608], [10.95741, 4.516298, 10.119215], [14.088098, 4.516298, 7.0], [12.522754, 5.417291, 8.559608], [14.088098, 4.516298, 10.119215], [9.392065, 1.810086, 7.001734], [14.088098, 2.71739, 8.559608], [9.392065, 1.810086, 10.117481], [12.522754, 1.810085, 7.001734], [10.957409, 2.71739, 8.559608], [12.522754, 1.810085, 10.117481], [7.826721, 9.939111, 7.0], [6.261377, 10.840105, 8.559608], [7.826721, 9.939111, 10.119215], [10.95741, 9.939111, 7.0], [9.392065, 10.840104, 8.559608], [10.95741, 9.939111, 10.119215], [6.261376, 7.232899, 7.001734], [10.957409, 8.140203, 8.559608], [6.261376, 7.232899, 10.117481], [9.392065, 7.232898, 7.001734], [7.826721, 8.140203, 8.559608], [9.392065, 7.232898, 10.117481], [14.088098, 9.939111, 7.0], [12.522754, 10.840105, 8.559608], [14.088098, 9.939111, 10.119215], [17.218787, 9.939111, 7.0], [15.653442, 10.840104, 8.559608], [17.218787, 9.939111, 10.119215], [12.522753, 7.232899, 7.001734], [17.218786, 8.140203, 8.559608], [12.522753, 7.232899, 10.117481], [15.653442, 7.232898, 7.001734], [14.088098, 8.140203, 8.559608], [15.653442, 7.232898, 10.117481], [16.204264, 6.566138, 17.069691], [16.685909, 8.512789, 15.46322], [16.204264, 6.566138, 13.611215], [12.832754, 7.400417, 17.069691], [13.314398, 9.347068, 15.46322], [12.832754, 7.400417, 13.611215], [13.796043, 4.063301, 17.069691], [14.277687, 6.009952, 15.46322], [13.796043, 4.063301, 13.611215], [9.461243, 8.234696, 17.069691], [9.942887, 10.181347, 15.46322], [9.461243, 8.234696, 13.611215], [10.424532, 4.89758, 17.069691], [10.906176, 6.844231, 15.46322], [10.424532, 4.89758, 13.611215], [11.387821, 1.560464, 17.069691], [11.869465, 3.507116, 15.46322], [11.387821, 1.560464, 13.611215], [7.053021, 5.731859, 17.069691], [7.534666, 7.67851, 15.46322], [7.053021, 5.731859, 13.611215], [8.01631, 2.394743, 17.069691], [8.497954, 4.341395, 15.46322], [8.01631, 2.394743, 13.611215], [15.240976, 9.903253, 17.069691], [9.461243, 1.004279, 15.46322], [15.240976, 9.903253, 13.611215], [4.644799, 3.229022, 17.069691], [5.126444, 5.175674, 15.46322], [4.644799, 3.229022, 13.611215], [11.869465, 10.737532, 17.069691], [6.089733, 1.838558, 15.46322], [11.869465, 10.737532, 13.611215], [2.236577, 0.726185, 17.069691], [2.718222, 2.672837, 15.46322], [2.236577, 0.726185, 13.611215], [6.089732, 9.068975, 17.069691], [0.31, 0.17, 15.46322], [6.089732, 9.068975, 13.611215]]}, "relaxed": {"symbols": ["S", "Mo", "S", "S", "Mo", "S", "S", "W", "S", "S", "W", "S", "S", "Mo", "S", "S", "Mo", "S", "S", "W", "S", "S", "W", "S", "S", "Mo", "S", "S", "Mo", "S", "S", "W", "S", "S", "W", "S", "S", "Mo", "S", "S", "Mo", "S", "S", "W", "S", "S", "W", "S", "Se", "Mo", "Te", "Se", "Mo", "Te", "Se", "Mo", "Te", "Se", "Mo", "Te", "Se", "Mo", "Te", "Se", "Mo", "Te", "Se", "Mo", "Te", "Se", "Mo", "Te", "Se", "Mo", "Te", "Se", "Mo", "Te", "Se", "Mo", "Te", "Se", "Mo", "Te", "Se", "Mo", "Te"], "cell": [[12.522754, 0.0, 0.0], [6.261377, 10.845626, 0.0], [0.0, 0.0, 24.243978]], "positions": [[4.697365, 4.517667, 7.002201], [3.131792, 5.419434, 8.574621], [4.697594, 4.520662, 10.15489], [7.826127, 4.516852, 7.002494], [6.262415, 5.4181, 8.578142], [7.828445, 4.515094, 10.155985], [3.13118, 1.808766, 7.004394], [7.826791, 2.716168, 8.578622], [3.131956, 1.81172, 10.152804], [6.261252, 1.809553, 7.004489], [4.696759, 2.718365, 8.578219], [6.260635, 1.809339, 10.156685], [10.957737, 4.516477, 7.000355], [9.392567, 5.416001, 8.575425], [10.960881, 4.515577, 10.147663], [14.088323, 4.517296, 7.0], [12.523198, 5.417345, 8.572048], [14.089924, 4.521296, 10.146022], [9.391796, 1.808166, 7.004571], [14.088957, 2.717996, 8.575934], [9.392893, 1.80717, 10.153585], [12.523108, 1.80876, 7.002984], [10.958477, 2.715673, 8.576253], [12.525825, 1.810121, 10.150595], [7.827072, 9.940198, 7.002521], [6.261619, 10.840271, 8.578171], [7.827522, 9.939883, 10.15569], [10.956219, 9.940843, 7.001865], [9.391358, 10.841134, 8.577944], [10.954314, 9.938863, 10.153675], [6.261533, 7.231552, 7.004609], [10.955685, 8.139674, 8.574949], [6.261317, 7.231311, 10.15328], [9.391401, 7.231826, 7.002606], [7.826799, 8.139617, 8.578107], [9.392512, 7.227404, 10.148835], [14.08813, 9.94093, 7.001773], [12.520956, 10.840851, 8.577507], [14.08409, 9.93991, 10.153145], [17.218303, 9.940364, 7.002443], [15.652681, 10.84011, 8.577956], [17.216718, 9.940817, 10.155434], [12.522304, 7.231939, 7.001724], [17.218603, 8.140686, 8.577588], [12.520043, 7.229766, 10.14182], [15.653783, 7.232818, 7.0023], [14.087111, 8.140691, 8.574536], [15.650514, 7.234185, 10.147938], [16.204721, 6.566286, 17.243544], [16.686926, 8.512463, 15.651906], [16.206833, 6.561987, 13.819639], [12.83258, 7.400414, 17.243803], [13.31585, 9.348501, 15.653362], [12.835318, 7.401972, 13.823371], [13.796499, 4.063589, 17.243978], [14.278559, 6.009121, 15.653746], [13.794079, 4.059934, 13.822021], [9.461195, 8.234942, 17.243275], [9.943679, 10.182139, 15.65211], [9.462215, 8.238521, 13.818256], [10.424283, 4.897567, 17.243751], [10.905698, 6.845242, 15.6534], [10.420501, 4.899591, 13.821102], [11.387646, 1.560502, 17.243492], [11.868012, 3.506627, 15.653392], [11.38392, 1.560372, 13.817495], [7.052035, 5.731969, 17.243588], [7.534366, 7.678627, 15.651601], [7.052307, 5.731343, 13.816148], [8.016157, 2.394916, 17.243399], [8.496165, 4.34159, 15.653116], [8.014392, 2.396012, 13.814626], [15.24236, 9.903008, 17.243598], [9.460644, 1.004818, 15.652331], [15.243475, 9.903566, 13.817186], [4.644729, 3.228598, 17.243395], [5.126694, 5.174081, 15.652597], [4.645297, 3.225867, 13.815574], [11.869334, 10.73794, 17.243747], [6.090156, 1.838686, 15.652864], [11.872596, 10.7402, 13.816397], [2.236331, 0.725101, 17.243372], [2.718592, 2.671126, 15.652878], [2.236369, 0.725504, 13.816334], [6.09009, 9.069018, 17.243133], [0.309648, 0.169761, 15.651254], [6.090418, 9.068447, 13.81561]]}}, "run_times": ["r²SCAN+rVV10 relaxation of a free sheet in VASP, on 5×5 k-points (12 atoms): 887 s on 16 vCPUs (AMD EPYC).", "r²SCAN and HSE06 bands of a free sheet in VASP, on 6×6 k-points (12 atoms): 373 s on 60 vCPUs (Intel Xeon).", "r²SCAN bands of a free sheet with spin–orbit coupling in VASP, on 6×6 k-points (12 atoms): 262 s on 60 vCPUs (Intel Xeon).", "r²SCAN+rVV10 relaxation of a free sheet in VASP, on 9×9 k-points (3 atoms): 276 s on 16 vCPUs (Intel Xeon).", "r²SCAN and HSE06 bands of a free sheet in VASP, on 18×18 k-points (3 atoms): 312 s on 16 vCPUs (Intel Xeon).", "r²SCAN bands of a free sheet with spin–orbit coupling in VASP, on 36×36 k-points (3 atoms): 416 s on 16 vCPUs (Intel Xeon).", "r²SCAN+rVV10 search for the stack's spacing in VASP, on 2×2 k-points (87 atoms): 2,653 s on 60 vCPUs (Intel Xeon).", "r²SCAN+rVV10 relaxation of the stack in VASP, on 2×2 k-points (87 atoms): 2,749 s on 60 vCPUs (Intel Xeon).", "r²SCAN+rVV10 energy and dipole of the stack in VASP, on 2×2 k-points (87 atoms): 1,768 s on 60 vCPUs (Intel Xeon).", "r²SCAN+rVV10 energy and dipole of the stack's lower sheet in VASP, on 2×2 k-points (48 atoms): 1,466 s on 60 vCPUs (AMD EPYC).", "r²SCAN+rVV10 energy and dipole of the stack's upper sheet in VASP, on 2×2 k-points (39 atoms): 717 s on 60 vCPUs (Intel Xeon)."]}